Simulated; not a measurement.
{"material": "Cr₃Ge on BP(110)", "family": "metallic compounds on III–V and II–VI semiconductors", "design": {"semiconductor": "BP", "face": "(110)", "contact": "Cr3Ge"}, "name": "Cr₃Ge on BP(110)", "semiconductor": "BP", "semiconductor_face": "(110)", "contact": "Cr3Ge", "contact_structure": "A15", "contact_space_group": "Pm-3n", "spin": "none, so any magnetic order is left out", "terminating_element": null, "segregated_element": null, "method": "Periodic cells of alternating semiconductor and contact, each with two interfaces and its own orientation of the contact, which takes the strain. The learned potential PET-MAD chose each cell's endings and arrangement. Our DFT code then relaxed all but the semiconductor's middle in r²SCAN (PAW, 480 eV). A barrier joins r²SCAN's Fermi level to the bulk's HSE06 band edges through the electrostatic potential in that middle, with spin–orbit coupling in the valence edge. It and the interface energy are means of the cell's two interfaces. The interface energy is against the bulk semiconductor and the strained contact, whose strain energy is the learned potential's, at the chemical potentials given, and against the pure element for any added atoms. A relaxation has settled once its forces are under 0.12 eV/Å and the next step promises under 0.03 eV, or once they are under 0.35 eV/Å and two steps have gained under 0.03 eV.", "check_against_measurements": {"summary": "This method failed its comparison with measurements on such contacts. Against 47 published barriers of cleanly laid contacts on III–V crystals, nearly all pure metals and two on an antimony-covered face, it was 0.30 eV off (root mean square), and 0.19 eV too low on average. The difference between two contacts on one crystal was 0.22 eV off, which is worse than the 0.17 eV of predicting none, though the difference between two semiconductors under one metal did beat that. These compounds, the ordered alloys and interface energies are unchecked. So these values are this method's, and aren't known to be a real contact's.", "properties": {}}, "notes": ["with one cell, the barrier is that of the arrangement found, and another search could give a different one", "every interface is clean and at 0 K; the search lets the outer 3 to 4 Å of each crystal mix, which for a reactive metal can take up most or all of the contact, as that may be only 11 Å thick", "the search is short and can miss the lowest arrangement, and the barriers have no image lowering or band bending", "the k-mesh is shifted to leave out the zone's centre, so states at a band's very edge aren't sampled; a negative barrier means that the Fermi level lies in the band, and its size is rough", "VASP supplied the band edges' small steps from the k-mesh to the true extrema, and the spin–orbit shift"], "electron_barrier_eV": 1.49, "hole_barrier_eV": 0.46, "hse06_band_gap_eV": 1.95, "interface_energy_J_per_m2": 2.42, "values_are": "means over the cells", "cells_without_a_result": 0, "barrier_standard_error_eV": 0.14, "barrier_standard_error_is": "from the 0.14 eV by which such a contact's cells usually scatter", "chemical_potentials_against_the_elements_eV": {"B": -0.48, "P": -0.48, "Cr": -0.07, "Ge": -0.22}, "cells": [{"contact_face": "(110)", "contact_strains_percent": [-0.3, -0.3], "area_angstrom2": 58.1, "formula": "B48Cr48Ge20P48", "electron_barrier_eV": 1.49, "hole_barrier_eV": 0.46, "interface_energy_J_per_m2": 2.42, "k_mesh": [4, 4, 1], "largest_force_eV_per_angstrom": 0.056, "relaxation_settled": true, "thickest_mixed_layer_angstrom": 0.0, "contact_atoms": 68, "contact_atoms_over_3.6_angstrom_from_the_semiconductors": 52, "structure_from_the_learned_potential": {"lattice_angstrom": [[6.409, 4.532, 0.0], [-6.409, 4.532, 0.0], [0.066, 2.255, 34.071]], "species": ["Ge", "Ge", "Ge", "Ge", "Cr", "Cr", "Cr", "Cr", "Cr", "Cr", "Cr", "Cr", "Cr", "Cr", "Cr", "Cr", "Ge", "Ge", "Ge", "Ge", "P", "P", "B", "B", "B", "B", "P", "P", "P", "P", "P", "P", "B", "B", "B", "B", "B", "P", "B", "P", "B", "P", "B", "P", "B", "P", "B", "P", "B", "P", "B", "P", "B", "P", "B", "P", "B", "P", "B", "P", "B", "P", "B", "P", "B", "P", "B", "P", "B", "P", "B", "P", "B", "P", "B", "P", "B", "P", "B", "P", "B", "P", "B", "P", "B", "P", "B", "P", "B", "P", "B", "P", "B", "P", "B", "P", "B", "P", "B", "P", "B", "B", "B", "B", "P", "P", "P", "P", "P", "P", "B", "B", "B", "B", "P", "P", "Ge", "Ge", "Ge", "Ge", "Cr", "Cr", "Cr", "Cr", "Cr", "Cr", "Cr", "Cr", "Cr", "Cr", "Cr", "Cr", "Ge", "Ge", "Ge", "Ge", "Cr", "Cr", "Cr", "Cr", "Cr", "Cr", "Cr", "Cr", "Cr", "Cr", "Cr", "Cr", "Ge", "Ge", "Ge", "Ge", "Cr", "Cr", "Cr", "Cr", "Cr", "Cr", "Cr", "Cr", "Cr", "Cr", "Cr", "Cr"], "cartesian_positions_angstrom": [[2.424, 4.114, -13.819], [-3.985, 4.114, -13.819], [-0.896, 1.859, -13.811], [-0.896, 6.391, -13.811], [4.735, 4.122, -12.918], [-1.675, 4.122, -12.918], [-3.211, 6.375, -12.868], [3.198, 6.375, -12.868], [0.76, 5.232, -12.387], [0.76, 0.7, -12.387], [0.763, 2.99, -12.334], [0.763, 7.522, -12.334], [3.136, 4.001, -11.308], [-3.274, 4.001, -11.308], [-1.596, 1.975, -11.274], [-1.596, 6.507, -11.274], [5.734, 4.351, -10.637], [-0.675, 4.351, -10.637], [2.125, 6.16, -10.605], [2.125, 1.629, -10.605], [3.25, 3.453, -8.887], [-3.16, 3.452, -8.888], [-1.619, 6.781, -8.801], [-1.62, 2.249, -8.801], [1.648, 6.874, -8.742], [1.648, 2.342, -8.742], [-0.021, 3.325, -8.706], [-0.021, 7.858, -8.706], [-1.609, 5.655, -7.239], [4.8, 5.655, -7.239], [1.612, 5.668, -7.226], [1.613, 1.137, -7.225], [3.213, 4.55, -7.226], [-3.196, 4.55, -7.226], [-0.002, 4.549, -7.182], [-0.002, 0.017, -7.182], [1.607, 6.797, -5.606], [0.003, 3.398, -5.6], [-1.601, 6.797, -5.617], [-3.202, 3.402, -5.628], [-1.602, 2.265, -5.618], [3.208, 3.403, -5.628], [1.608, 2.265, -5.605], [0.003, 7.931, -5.6], [-3.205, 4.532, -4.006], [1.602, 5.665, -4.006], [0.0, 0.0, -4.006], [-1.602, 5.665, -4.006], [0.0, 4.532, -4.006], [-1.602, 1.133, -4.006], [3.205, 4.532, -4.006], [1.602, 1.133, -4.006], [-1.602, 6.798, -2.403], [-3.205, 3.399, -2.403], [1.602, 2.266, -2.403], [0.0, 7.931, -2.403], [1.602, 6.798, -2.403], [0.0, 3.399, -2.403], [-1.602, 2.266, -2.403], [3.205, 3.399, -2.403], [-6.409, 4.532, -0.801], [-1.602, 5.665, -0.801], [3.205, 4.532, -0.801], [1.602, 1.133, -0.801], [-3.205, 4.532, -0.801], [1.602, 5.665, -0.801], [0.0, 4.532, -0.801], [-1.602, 1.133, -0.801], [1.602, 2.266, 0.801], [0.0, 7.931, 0.801], [-1.602, 2.266, 0.801], [3.205, 3.399, 0.801], [-1.602, 6.798, 0.801], [-3.205, 3.399, 0.801], [1.602, 6.798, 0.801], [0.0, 3.399, 0.801], [3.205, 4.532, 2.403], [1.602, 1.133, 2.403], [0.0, 4.532, 2.403], [-1.602, 1.133, 2.403], [0.0, 0.0, 2.403], [-1.602, 5.665, 2.403], [-3.205, 4.532, 2.403], [1.602, 5.665, 2.403], [-1.602, 2.266, 4.006], [3.205, 3.399, 4.006], [1.602, 6.798, 4.006], [0.0, 3.399, 4.006], [1.602, 2.266, 4.006], [0.0, 7.931, 4.006], [-1.602, 6.798, 4.006], [-3.205, 3.399, 4.006], [0.002, 4.528, 5.619], [-1.603, 1.13, 5.6], [-3.208, 4.529, 5.606], [1.601, 5.666, 5.628], [3.201, 4.528, 5.606], [1.601, 1.135, 5.628], [0.002, -0.004, 5.618], [-1.603, 5.662, 5.6], [-1.602, 2.278, 7.183], [-1.601, 6.809, 7.182], [1.591, 6.81, 7.227], [1.592, 2.279, 7.228], [3.193, 3.396, 7.224], [-3.218, 3.396, 7.223], [0.005, 7.918, 7.24], [0.005, 3.385, 7.24], [4.823, 5.584, 8.706], [-1.586, 5.584, 8.706], [3.155, 4.601, 8.739], [-3.254, 4.601, 8.738], [0.013, 9.042, 8.804], [0.012, 4.509, 8.804], [1.553, 1.179, 8.89], [1.552, 5.711, 8.89], [2.68, 3.895, 10.606], [-3.73, 3.895, 10.606], [-0.928, 2.066, 10.639], [-0.928, 6.598, 10.639], [-0.014, 8.752, 11.281], [-0.014, 4.22, 11.281], [1.682, 6.265, 11.311], [1.682, 1.733, 11.311], [4.04, 5.243, 12.336], [-2.37, 5.243, 12.336], [-2.365, 2.958, 12.385], [4.044, 2.958, 12.385], [1.605, 4.1, 12.867], [-4.804, 4.1, 12.867], [0.07, 1.841, 12.92], [0.07, 6.373, 12.92], [5.7, 4.111, 13.816], [-0.709, 4.111, 13.816], [2.381, 6.37, 13.821], [2.381, 1.838, 13.821], [3.254, 4.107, 14.632], [-3.155, 4.107, 14.632], [-1.586, 1.841, 14.638], [-1.586, 6.373, 14.638], [0.834, 2.977, 15.437], [0.834, 7.509, 15.437], [0.833, 5.239, 15.43], [0.833, 0.707, 15.43], [4.822, 4.106, 16.215], [-1.587, 4.106, 16.215], [3.248, 6.375, 16.221], [-3.161, 6.375, 16.221], [-0.77, 6.372, 17.036], [-0.77, 1.84, 17.036], [2.435, 4.111, 17.037], [-3.974, 4.111, 17.037], [0.044, 4.104, 17.856], [0.044, 8.636, 17.856], [1.62, 6.375, 17.855], [1.62, 1.843, 17.855], [-2.373, 2.977, 18.638], [4.036, 2.977, 18.638], [-2.374, 5.24, 18.645], [4.035, 5.24, 18.645], [1.613, 4.108, 19.438], [-4.796, 4.108, 19.438], [0.046, 6.375, 19.438], [0.046, 1.843, 19.438]]}, "structure_relaxed_in_r2scan": {"lattice_angstrom": [[6.409, 4.532, 0.0], [-6.409, 4.532, 0.0], [0.075, 2.269, 34.045]], "species": ["Ge", "Ge", "Ge", "Ge", "Cr", "Cr", "Cr", "Cr", "Cr", "Cr", "Cr", "Cr", "Cr", "Cr", "Cr", "Cr", "Ge", "Ge", "Ge", "Ge", "P", "P", "B", "B", "B", "B", "P", "P", "P", "P", "P", "P", "B", "B", "B", "B", "B", "P", "B", "P", "B", "P", "B", "P", "B", "P", "B", "P", "B", "P", "B", "P", "B", "P", "B", "P", "B", "P", "B", "P", "B", "P", "B", "P", "B", "P", "B", "P", "B", "P", "B", "P", "B", "P", "B", "P", "B", "P", "B", "P", "B", "P", "B", "P", "B", "P", "B", "P", "B", "P", "B", "P", "B", "P", "B", "P", "B", "P", "B", "P", "B", "B", "B", "B", "P", "P", "P", "P", "P", "P", "B", "B", "B", "B", "P", "P", "Ge", "Ge", "Ge", "Ge", "Cr", "Cr", "Cr", "Cr", "Cr", "Cr", "Cr", "Cr", "Cr", "Cr", "Cr", "Cr", "Ge", "Ge", "Ge", "Ge", "Cr", "Cr", "Cr", "Cr", "Cr", "Cr", "Cr", "Cr", "Cr", "Cr", "Cr", "Cr", "Ge", "Ge", "Ge", "Ge", "Cr", "Cr", "Cr", "Cr", "Cr", "Cr", "Cr", "Cr", "Cr", "Cr", "Cr", "Cr"], "cartesian_positions_angstrom": [[2.409, 4.078, -13.797], [-4.0, 4.078, -13.797], [-0.896, 1.833, -13.799], [-0.896, 6.365, -13.799], [4.724, 4.087, -12.901], [-1.685, 4.087, -12.901], [-3.219, 6.354, -12.855], [3.19, 6.354, -12.855], [0.758, 5.226, -12.369], [0.758, 0.694, -12.369], [0.746, 2.967, -12.305], [0.746, 7.499, -12.305], [3.126, 4.017, -11.296], [-3.283, 4.017, -11.296], [-1.575, 1.925, -11.306], [-1.575, 6.457, -11.306], [5.735, 4.34, -10.628], [-0.674, 4.34, -10.628], [2.135, 6.162, -10.595], [2.135, 1.629, -10.595], [3.248, 3.448, -8.852], [-3.16, 3.448, -8.852], [-1.627, 6.781, -8.806], [-1.626, 2.249, -8.806], [1.655, 6.878, -8.727], [1.654, 2.346, -8.727], [-0.022, 3.32, -8.704], [-0.021, 7.851, -8.705], [-1.61, 5.652, -7.23], [4.8, 5.652, -7.229], [1.611, 5.666, -7.208], [1.611, 1.134, -7.208], [3.212, 4.557, -7.216], [-3.197, 4.557, -7.216], [-0.003, 4.546, -7.18], [-0.002, 0.012, -7.18], [1.603, 6.799, -5.602], [0.002, 3.398, -5.598], [-1.601, 6.803, -5.618], [-3.204, 3.398, -5.624], [-1.6, 2.271, -5.618], [3.204, 3.398, -5.624], [1.602, 2.267, -5.602], [0.002, 7.929, -5.598], [-3.205, 4.532, -4.006], [1.602, 5.665, -4.006], [0.0, 0.0, -4.006], [-1.602, 5.665, -4.006], [0.0, 4.532, -4.006], [-1.602, 1.133, -4.006], [3.205, 4.532, -4.006], [1.602, 1.133, -4.006], [-1.602, 6.798, -2.403], [-3.205, 3.399, -2.403], [1.602, 2.266, -2.403], [0.0, 7.931, -2.403], [1.602, 6.798, -2.403], [0.0, 3.399, -2.403], [-1.602, 2.266, -2.403], [3.205, 3.399, -2.403], [-6.409, 4.532, -0.801], [-1.602, 5.665, -0.801], [3.205, 4.532, -0.801], [1.602, 1.133, -0.801], [-3.205, 4.532, -0.801], [1.602, 5.665, -0.801], [0.0, 4.532, -0.801], [-1.602, 1.133, -0.801], [1.602, 2.266, 0.801], [0.0, 7.931, 0.801], [-1.602, 2.266, 0.801], [3.205, 3.399, 0.801], [-1.602, 6.798, 0.801], [-3.205, 3.399, 0.801], [1.602, 6.798, 0.801], [0.0, 3.399, 0.801], [3.205, 4.532, 2.403], [1.602, 1.133, 2.403], [0.0, 4.532, 2.403], [-1.602, 1.133, 2.403], [0.0, 0.0, 2.403], [-1.602, 5.665, 2.403], [-3.205, 4.532, 2.403], [1.602, 5.665, 2.403], [-1.602, 2.266, 4.006], [3.205, 3.399, 4.006], [1.602, 6.798, 4.006], [0.0, 3.399, 4.006], [1.602, 2.266, 4.006], [0.0, 7.931, 4.006], [-1.602, 6.798, 4.006], [-3.205, 3.399, 4.006], [-0.002, 4.536, 5.618], [-1.606, 1.131, 5.598], [-3.206, 4.533, 5.603], [1.602, 5.664, 5.624], [3.203, 4.532, 5.603], [1.6, 1.132, 5.624], [-0.003, 0.004, 5.619], [-1.605, 5.663, 5.598], [-1.602, 2.279, 7.181], [-1.601, 6.811, 7.182], [1.593, 6.823, 7.216], [1.593, 2.291, 7.217], [3.194, 3.399, 7.209], [-3.215, 3.4, 7.209], [0.006, 7.918, 7.231], [0.006, 3.386, 7.23], [4.826, 5.586, 8.706], [-1.582, 5.585, 8.706], [3.15, 4.611, 8.729], [-3.259, 4.612, 8.729], [0.021, 9.047, 8.808], [0.023, 4.516, 8.808], [1.555, 1.182, 8.853], [1.557, 5.715, 8.853], [2.667, 3.898, 10.598], [-3.742, 3.898, 10.598], [-0.932, 2.074, 10.632], [-0.932, 6.606, 10.632], [-0.032, 8.724, 11.309], [-0.032, 4.192, 11.309], [1.678, 6.285, 11.299], [1.678, 1.753, 11.299], [4.056, 5.234, 12.308], [-2.353, 5.234, 12.308], [-2.365, 2.963, 12.372], [4.044, 2.962, 12.372], [1.612, 4.09, 12.86], [-4.797, 4.09, 12.86], [0.078, 1.823, 12.904], [0.078, 6.355, 12.904], [5.698, 4.101, 13.803], [-0.711, 4.101, 13.803], [2.393, 6.346, 13.8], [2.393, 1.814, 13.8], [3.242, 4.091, 14.622], [-3.167, 4.091, 14.622], [-1.567, 1.832, 14.623], [-1.567, 6.364, 14.623], [0.838, 2.964, 15.41], [0.838, 7.496, 15.41], [0.838, 5.226, 15.41], [0.838, 0.694, 15.41], [4.822, 4.097, 16.194], [-1.588, 4.097, 16.194], [3.255, 6.365, 16.195], [-3.154, 6.365, 16.195], [-0.766, 6.364, 17.025], [-0.766, 1.832, 17.025], [2.439, 4.098, 17.025], [-3.971, 4.098, 17.025], [0.056, 4.097, 17.856], [0.056, 8.629, 17.856], [1.623, 6.365, 17.854], [1.623, 1.833, 17.854], [-2.37, 2.965, 18.64], [4.039, 2.965, 18.64], [-2.37, 5.226, 18.641], [4.039, 5.226, 18.641], [1.635, 4.092, 19.428], [-4.774, 4.092, 19.428], [0.035, 6.365, 19.427], [0.035, 1.833, 19.427]]}}], "notes_on_the_results": {"notes": ["the chemical potentials given are in the middle of the range that the two crystals allow; the search could add or remove atoms at those, as if from a reservoir, and the interface energy includes what that gained; had the two crystals been their only source, with pure elements left over, the same cells would give about 2.5 J/m², or less if those elements reacted in turn"]}, "run_times": ["structure search with the learned potential PET-MAD, 2 runs (162 to 164 atoms): 1,015 to 1,623 s each on 16 vCPUs (AMD EPYC, Intel Xeon).", "r²SCAN relaxation in our DFT code (164 atoms): 125 s on 16 vCPUs (AMD EPYC).", "r²SCAN single point in our DFT code (164 atoms): 873 s on 16 vCPUs (AMD EPYC)."]}